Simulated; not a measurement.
{"material": "amorphous SiO₂/largely crystalline HfO₂ with an oxide layer of 75% Ce and 25% Gd", "family": "dipole layers between amorphous silica and largely crystalline hafnia", "design": {"dopant": "Ce", "codopant": "Gd", "share": 25}, "added_cations_1e14_per_cm2": {"Ce": 5.44, "Gd": 1.81}, "method": "Learned potentials made this structure. NEP89 quenched the two films, and PET-MAD relaxed them, and then, with every mass set to 25 u, melted the middle of the stack at 5000 K, held it at 3200 K for 4.5 ps, cooled it to 1400 K in 9 ps and then to 100 K, and relaxed it. r²SCAN in VASP at 420 eV (PAW, Γ point, dipole correction) then relaxed it for up to 12 steps, towards 0.12 eV/Å. Atoms tagged 0 stayed where the potentials put them, and those tagged 2 moved as one body. A threshold shift is the vacuum step of a blank, which is the same stack with a layer of HfO₂, less this stack's. The learned potential is poor for open 4f shells, so it melted Y in place of Gd, and only the DFT relaxation tells the two apart. There Gd is trivalent, with its 4f electrons held in the core, so their levels are left out of the gap. Our DFT code has no PAW file of Eu, Gd or Yb with 4f in the core, so VASP calculated these cells. The undoped ones are our DFT code's.", "check_against_measurements": "This method missed its check: for six elements, differences between mean shifts were 0.32 V off, where 0.25 was allowed and predicting no change gives 0.44. That supports a large change's direction, and not its size. The other quantities are unchecked. No measured shift was compared for Ce. Measured with Gd alone, in other stacks: about −0.35 V from a cap of unknown dose, though +0.11 V without the gate's silicon overlayer (Caraveo-Frescas et al., Applied Physics Letters, 2012).", "limits": "There is no silicon channel, gate metal or fixed charge, and the layer was put at the interface by hand. The potentials have no explicit long-range electrostatics. PET-MAD's energies favour large dipoles more than r²SCAN's do, so it probably exaggerates differences between layers. The slab's free faces can set its gap. The melt's height is fixed by an assumed volume for each oxide, which the added thickness mostly repeats.", "note": "This is one small glass. Its step scatters from glass to glass by 0.6 to 1.2 V, depending on the layer, so only the mean of many is a prediction. A state's shares are of its weight inside VASP's PAW spheres, and another division would give other shares.", "zero_of_the_shifts": "The blank only adds HfO₂ to HfO₂, which should shift nothing, yet its vacuum step lies 0.26 ± 0.05 V from that of the stack with no layer, for an unknown cause. So the zero of these shifts is unsure by about that much, and those from the blank were mostly more negative than the measured ones.", "threshold_shift_of_all_cells_V": {"mean": -0.508, "standard_error": 0.065, "cells": 121, "mean_from_the_stack_with_no_layer": -0.233}, "r2SCAN": {"vacuum_step_hafnia_less_silica_eV": -0.201, "slab_gap_eV": 0.781, "highest_filled_state_shares": {"Si": 0.0, "O": 0.89, "Hf": 0.1, "Gd": 0.0, "Ce": 0.01}, "lowest_empty_state_shares": {"Si": 0.0, "O": 0.01, "Hf": 0.0, "Gd": 0.0, "Ce": 0.99}, "threshold_shift_V": -1.631, "largest_force_left_eV_per_angstrom": 0.139, "dopants": {"Ce": {"effective_coordination_number": 4.6, "oxygen_bond_angstrom": 2.212, "share_of_its_oxygens_on_Si": 0.43, "share_of_its_oxygens_on_Hf": 0.43}, "Gd": {"effective_coordination_number": 6.43, "oxygen_bond_angstrom": 2.334, "share_of_its_oxygens_on_Si": 0.23, "share_of_its_oxygens_on_Hf": 0.69}}, "Si_O_Si_bridges": 41, "oxygens_on_one_Si": 14, "O_O_bonds": 0}, "structure_from_the_learned_potentials": {"cell_angstrom": [10.5, 10.5, 30.0], "elements": "Si O O O O Si O Si O O O O O O O O Si O O O O Si Si O Si Si Si Si O O O O O O O O O Si O O O Si Si O O O Si O Si Si Si Si O O Si O O O O O O O Si Si O O Si Si O Si O O Hf O O O Hf O O Hf O Hf Hf Hf O O O Hf Hf Hf O O O O O O O O O O O Hf O Hf Hf O O O Hf Hf O Hf O Hf O O O O O Hf Hf O O O O O Hf O O O O Hf Hf O Hf O O O O O O O Hf Hf O O O Gd O O Gd Ce O O Ce O O O Ce O O Ce Ce O O O Ce", "tags": "11111001100110100000000001110111011111111100100110011011011010110000000121211111112121121212121212212222112111111121222221222111221221112222122211111111111111111111111", "positions_angstrom": [[1.648, 9.788, 11.774], [5.712, 2.859, 10.134], [0.06, 9.71, 12.3], [3.344, 4.247, 18.754], [4.272, 0.397, 10.517], [8.188, 0.898, 7.045], [1.486, 5.811, 5.396], [4.874, 1.803, 11.097], [9.521, 5.433, 14.841], [5.612, 6.841, 7.393], [10.018, 4.666, 8.655], [8.282, 3.456, 10.155], [0.328, 3.628, 11.266], [2.063, 1.444, 8.016], [8.644, 9.113, 10.708], [3.98, 1.221, 6.067], [5.26, 0.381, 6.638], [0.76, 6.857, 7.711], [5.217, 0.581, 8.239], [10.128, 4.132, 6.149], [8.543, 2.496, 7.372], [6.962, 6.324, 8.191], [1.515, 7.2, 6.305], [6.756, 0.891, 6.233], [4.861, 9.972, 9.347], [5.877, 4.929, 13.315], [9.612, 2.656, 10.669], [7.935, 9.329, 14.953], [9.312, 0.175, 6.071], [3.508, 2.564, 11.493], [6.641, 4.622, 11.914], [5.446, 6.42, 13.767], [3.102, 7.544, 6.519], [2.365, 8.385, 12.073], [5.854, 1.478, 12.338], [5.541, 7.914, 16.405], [6.231, 9.36, 9.952], [1.126, 5.038, 11.471], [1.566, 10.33, 10.219], [10.336, 1.7, 9.537], [6.528, 5.384, 9.462], [5.064, 9.303, 15.786], [1.259, 4.335, 6.11], [4.125, 8.691, 8.654], [1.36, 5.768, 10.051], [7.865, 5.227, 7.326], [2.407, 1.551, 6.386], [8.268, 9.828, 13.401], [10.028, 6.57, 13.79], [0.943, 5.465, 8.532], [9.067, 4.085, 7.404], [7.719, 9.161, 9.38], [6.486, 10.034, 15.223], [0.387, 9.993, 7.935], [9.108, 8.976, 12.249], [2.82, 6.688, 15.805], [1.448, 0.438, 5.69], [9.147, 1.85, 11.991], [7.969, 7.739, 15.108], [7.754, 7.709, 8.624], [2.128, 0.452, 12.799], [8.077, 10.421, 8.39], [6.78, 4.067, 10.389], [3.198, 3.527, 12.74], [0.643, 8.482, 5.753], [5.111, 9.277, 6.314], [0.287, 9.986, 6.312], [4.492, 8.036, 7.197], [2.027, 2.975, 5.652], [0.948, 0.635, 8.936], [1.867, 4.512, 7.613], [2.621, 4.902, 12.099], [8.534, 9.74, 23.065], [0.802, 6.278, 20.126], [4.653, 9.733, 24.552], [6.312, 4.513, 19.086], [10.033, 0.865, 20.397], [4.203, 10.302, 16.71], [9.03, 4.454, 18.973], [9.459, 4.459, 16.718], [0.822, 9.601, 20.465], [4.808, 8.194, 20.501], [0.699, 0.978, 24.162], [2.278, 9.779, 19.114], [7.419, 0.991, 22.782], [8.784, 6.217, 20.939], [1.179, 8.39, 17.935], [5.951, 0.986, 24.176], [7.728, 6.173, 19.117], [3.291, 6.224, 23.071], [3.534, 8.122, 18.9], [1.844, 9.726, 24.59], [9.092, 2.001, 14.806], [4.653, 6.227, 24.553], [3.773, 6.166, 20.923], [1.846, 6.223, 24.59], [5.145, 5.245, 16.613], [7.098, 6.239, 24.604], [1.848, 2.724, 24.589], [8.98, 7.79, 18.791], [4.703, 4.483, 22.588], [0.701, 7.976, 24.167], [4.699, 0.981, 22.59], [0.7, 4.476, 24.166], [2.031, 2.572, 18.468], [5.328, 1.975, 15.187], [4.656, 2.735, 24.545], [0.856, 2.929, 20.117], [6.493, 6.342, 15.657], [10.05, 8.013, 20.463], [0.807, 0.768, 18.54], [4.886, 1.078, 20.398], [0.398, 3.115, 17.193], [10.309, 4.554, 20.545], [9.946, 0.99, 22.579], [3.559, 2.778, 20.985], [9.951, 7.985, 22.583], [4.704, 7.976, 22.593], [9.904, 9.74, 24.536], [5.95, 4.486, 24.178], [8.536, 6.239, 23.071], [0.393, 5.848, 17.307], [7.421, 7.988, 22.786], [7.099, 2.737, 24.598], [7.096, 9.737, 24.595], [8.905, 9.729, 20.979], [4.661, 4.372, 20.455], [5.861, 9.867, 20.301], [2.172, 0.976, 22.774], [9.905, 6.234, 24.544], [6.135, 2.68, 20.844], [8.534, 2.74, 23.067], [3.289, 9.727, 23.073], [8.895, 2.726, 20.967], [7.551, 2.783, 19.341], [4.035, 9.173, 14.503], [9.948, 4.488, 22.582], [2.177, 7.974, 22.781], [7.421, 4.493, 22.787], [2.173, 4.475, 22.776], [7.988, 5.986, 17.057], [9.907, 2.736, 24.539], [5.952, 7.983, 24.18], [3.289, 2.728, 23.068], [3.127, 2.472, 16.686], [4.586, 3.962, 13.407], [7.977, 3.028, 17.101], [9.696, 1.226, 16.945], [0.459, 5.86, 12.658], [6.865, 4.426, 14.51], [9.909, 7.764, 16.714], [5.272, 3.28, 17.079], [1.016, 0.809, 15.384], [5.827, 1.84, 18.538], [2.84, 7.328, 13.981], [3.388, 9.778, 20.943], [9.031, 9.808, 16.036], [2.193, 2.88, 13.808], [0.28, 1.556, 13.516], [0.469, 7.612, 14.608], [9.07, 7.434, 12.736], [3.183, 1.017, 15.161], [7.047, 1.981, 14.009], [3.283, 1.046, 19.044], [6.209, 7.021, 19.868], [8.704, 1.12, 18.946], [2.322, 6.449, 18.128]]}, "structure_after_r2SCAN": {"cell_angstrom": [10.5, 10.5, 30.0], "elements": "Si O O O O Si O Si O O O O O O O O Si O O O O Si Si O Si Si Si Si O O O O O O O O O Si O O O Si Si O O O Si O Si Si Si Si O O Si O O O O O O O Si Si O O Si Si O Si O O Hf O O O Hf O O Hf O Hf Hf Hf O O O Hf Hf Hf O O O O O O O O O O O Hf O Hf Hf O O O Hf Hf O Hf O Hf O O O O O Hf Hf O O O O O Hf O O O O Hf Hf O Hf O O O O O O O Hf Hf O O O Gd O O Gd Ce O O Ce O O O Ce O O Ce Ce O O O Ce", "tags": "11111001100110100000000001110111011111111100100110011011011010110000000121211111112121121212121212212222112111111121222221222111221221112222122211111111111111111111111", "positions_angstrom": [[1.77, 9.822, 11.728], [5.741, 2.841, 10.042], [0.172, 9.755, 12.217], [3.53, 4.47, 18.616], [4.293, 0.428, 10.514], [8.188, 0.898, 7.045], [1.486, 5.811, 5.396], [4.946, 1.822, 11.076], [9.584, 5.633, 14.846], [5.612, 6.841, 7.393], [10.018, 4.666, 8.655], [8.302, 3.475, 10.153], [0.419, 3.583, 11.138], [2.063, 1.444, 8.016], [8.697, 9.175, 10.652], [3.98, 1.221, 6.067], [5.26, 0.381, 6.638], [0.76, 6.857, 7.711], [5.217, 0.581, 8.239], [10.128, 4.132, 6.149], [8.543, 2.496, 7.372], [6.962, 6.324, 8.191], [1.515, 7.2, 6.305], [6.756, 0.891, 6.233], [4.861, 9.972, 9.347], [5.906, 5.03, 13.303], [9.637, 2.66, 10.639], [8.09, 9.522, 14.858], [9.312, 0.175, 6.071], [3.654, 2.64, 11.575], [6.585, 4.535, 11.905], [5.611, 6.57, 13.669], [3.102, 7.544, 6.519], [2.499, 8.425, 12.015], [5.981, 1.502, 12.271], [5.716, 8.088, 16.265], [6.234, 9.355, 9.949], [1.124, 5.026, 11.418], [1.644, 10.358, 10.181], [10.304, 1.664, 9.51], [6.539, 5.393, 9.469], [5.241, 9.494, 15.697], [1.259, 4.335, 6.11], [4.125, 8.691, 8.654], [1.374, 5.802, 10.028], [7.865, 5.227, 7.326], [2.407, 1.551, 6.386], [8.397, 9.98, 13.295], [10.123, 6.654, 13.7], [0.943, 5.465, 8.532], [9.067, 4.085, 7.404], [7.722, 9.166, 9.369], [6.658, 10.246, 15.153], [0.387, 9.993, 7.935], [9.2, 9.066, 12.173], [2.933, 7.099, 15.893], [1.448, 0.438, 5.69], [9.192, 1.89, 11.987], [8.108, 7.937, 15.014], [7.754, 7.709, 8.624], [2.246, 0.481, 12.763], [8.077, 10.421, 8.39], [6.785, 4.054, 10.36], [3.23, 3.641, 12.751], [0.643, 8.482, 5.753], [5.111, 9.277, 6.314], [0.287, 9.986, 6.312], [4.492, 8.036, 7.197], [2.027, 2.975, 5.652], [0.948, 0.635, 8.936], [1.867, 4.512, 7.613], [2.612, 4.956, 12.05], [8.755, 10.029, 22.923], [0.987, 6.543, 20.026], [4.874, 10.022, 24.409], [6.489, 4.784, 18.99], [10.198, 1.119, 20.313], [4.368, 10.491, 16.613], [9.192, 4.715, 18.866], [9.63, 4.677, 16.71], [1.009, 9.9, 20.427], [5.01, 8.5, 20.375], [0.92, 1.267, 24.02], [2.441, 10.061, 19.062], [7.64, 1.28, 22.64], [8.977, 6.505, 20.808], [1.254, 8.629, 18.023], [6.172, 1.275, 24.034], [7.894, 6.444, 19.033], [3.512, 6.513, 22.929], [3.703, 8.438, 18.8], [2.065, 10.015, 24.447], [9.198, 2.149, 14.715], [4.874, 6.516, 24.411], [3.947, 6.434, 20.748], [2.066, 6.512, 24.448], [5.304, 5.472, 16.49], [7.319, 6.528, 24.461], [2.069, 3.013, 24.447], [9.126, 8.047, 18.681], [4.924, 4.772, 22.446], [0.922, 8.265, 24.024], [4.92, 1.27, 22.448], [0.921, 4.765, 24.023], [2.189, 2.818, 18.337], [5.491, 2.148, 15.062], [4.877, 3.024, 24.402], [1.07, 3.289, 19.951], [6.694, 6.524, 15.564], [10.254, 8.305, 20.316], [0.958, 1.04, 18.494], [5.061, 1.35, 20.277], [0.557, 3.314, 17.058], [10.471, 4.829, 20.433], [10.167, 1.279, 22.436], [3.763, 3.052, 20.854], [10.172, 8.274, 22.44], [4.924, 8.264, 22.451], [10.124, 10.028, 24.394], [6.171, 4.775, 24.036], [8.757, 6.528, 22.929], [0.582, 6.037, 17.27], [7.642, 8.276, 22.643], [7.32, 3.026, 24.456], [7.317, 10.026, 24.453], [9.092, 9.993, 20.833], [4.847, 4.642, 20.335], [6.046, 10.156, 20.164], [2.393, 1.265, 22.632], [10.126, 6.523, 24.402], [6.329, 2.942, 20.736], [8.755, 3.029, 22.925], [3.51, 10.016, 22.93], [9.107, 3.031, 20.84], [7.723, 3.06, 19.258], [4.228, 9.36, 14.397], [10.169, 4.777, 22.44], [2.398, 8.263, 22.639], [7.642, 4.782, 22.645], [2.394, 4.764, 22.634], [8.139, 6.217, 16.988], [10.128, 3.025, 24.396], [6.173, 8.272, 24.038], [3.51, 3.016, 22.925], [3.283, 2.688, 16.551], [4.53, 4.197, 13.513], [8.158, 3.244, 17.028], [9.795, 1.431, 16.912], [0.3, 5.738, 12.552], [6.946, 4.536, 14.458], [10.087, 7.946, 16.637], [5.408, 3.504, 16.974], [1.189, 0.894, 15.343], [5.99, 2.115, 18.456], [3.038, 7.512, 13.991], [3.588, 10.081, 20.816], [9.247, 10.015, 15.86], [2.194, 2.948, 13.759], [0.354, 1.498, 13.494], [0.678, 7.659, 14.419], [9.161, 7.539, 12.674], [3.348, 1.193, 15.06], [7.195, 2.162, 13.894], [3.444, 1.318, 18.91], [6.364, 7.308, 19.715], [8.837, 1.38, 18.9], [2.5, 6.692, 18.181]]}, "run_times": ["melt and quench of 2 cells with the learned potential PET-MAD, 64 runs (167 atoms): 2,707 to 6,148 s each on 4 vCPUs (AMD EPYC, Intel Xeon).", "r²SCAN relaxation in VASP, 127 runs (167 atoms): 1,610 to 22,745 s each on 16 vCPUs (AMD EPYC, Intel Xeon).", "HSE06 single point in VASP, 4 runs (167 atoms): 1,684 to 2,945 s each on 16 vCPUs (AMD EPYC, Intel Xeon).", "r²SCAN relaxation in VASP, with no result as it passed its time limit: 24,004 s on 16 vCPUs (Intel Xeon)."]}